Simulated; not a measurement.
{"formula": "KLi2CrH6", "space_group": "Pnnm", "property": "magnetic ground state among collinear orders", "method": {"name": "r²SCAN", "program": "dft", "known_error": "On insulators without a U in our tests, it told rightly whether a magnet has a net moment or is an antiferromagnet in 124 of 135, missed measured ordered moments by 0.4 μB on average, and gave an order to 9 of 22 that really have none. Its competing phases and elements may have used any of our builds. Put on one zero, their energies agreed within 0.13 meV per atom in nine of ten, but about one magnetic run in fifty ended in another state."}, "notes": ["The moments are spins alone, and a site's is that within a sphere whose radius is about 0.4 of its atom's shortest bond."], "caution": "Some of these results are doubtful; see the notes after them.", "values": {"magnetic_order": "antiferromagnetic", "kind_of_order_is_decided_in_this_method": true, "net_moment_μB_per_formula_unit": 0.0, "site_moments_μB": {"Cr": [2.07, -2.07]}, "list_of_orders": [{"order": "the ground state's order (spins opposed in half of the Cr–Cr pairs at 5.30 Å, all at 5.32 Å, all at 5.36 Å and all at 7.45 Å)", "energy_meV_per_magnetic_atom": -3.6}, {"order": "spins opposed in half of the Cr–Cr pairs at 5.30 Å, all at 5.32 Å, all at 5.36 Å and none at 7.45 Å", "energy_meV_per_magnetic_atom": -3.4}, {"order": "spins opposed in half of the Cr–Cr pairs at 5.30 Å, none at 5.32 Å, all at 5.36 Å and none at 7.45 Å", "energy_meV_per_magnetic_atom": -2.7}, {"order": "spins opposed in half of the Cr–Cr pairs at 5.30 Å, none at 5.32 Å, all at 5.36 Å and all at 7.45 Å", "energy_meV_per_magnetic_atom": -2.6}, {"order": "parallel spins", "energy_meV_per_magnetic_atom": 0}, {"order": "spins opposed in all of the Cr–Cr pairs at 5.30 Å, none at 5.32 Å, none at 5.36 Å and none at 7.45 Å", "energy_meV_per_magnetic_atom": 8.6}]}, "structure": {"cell": {"a": 5.356, "b": 7.445, "c": 5.319}, "sites": [["K", "2a", 0, 0, 0], ["Li", "4g", 0.4379, 0.2875, 0], ["Cr", "2c", 0, 0.5, 0], ["H", "4g", 0.3089, 0.5469, 0], ["H", "8h", 0.0768, 0.3394, 0.2217]], "relaxed_in": "r²SCAN", "starting_structure": "a calculated one from the Alexandria database"}, "ground_state": {"method": "r²SCAN", "program": "dft", "energy_above_hull_meV_per_atom": 50}, "notes_on_the_results": {"notes": ["By their coarse meshes of k-points, the list's energies can be several meV off.", "Spins are opposed in half of the Cr–Cr pairs at 5.30 Å and in all at 5.32 Å. The spins form (111) layers 1.7 Å apart, two up and two down.", "This is the lowest state found from ten collinear starts. The list's distances and energies, per Cr, are from rougher runs with fewer k-points, on the structure relaxed from parallel spins. With the full k-points, and relaxed only where that promised a gain, this state lies 3.5 meV per Cr below parallel spins. Relaxing this order promised next to no gain, so its structure is the one to which the parallel start relaxed. The list leaves out further states, from +3.1 up.", "Without a U, the gap in r²SCAN of a compound with moments on an open d shell can be several times too narrow."]}}